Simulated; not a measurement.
{"formula": "ScMgZrRu", "space_group": "P4mm", "property": "magnetic ground state among collinear orders", "method": {"name": "r²SCAN", "program": "dft", "known_error": "On metals with no moment on V to Ni or in an f shell in our tests, it told rightly whether a magnet has a net moment or is an antiferromagnet in 4 of 7, gave moments to 7 of 18 that have no magnetic order, and made weak magnets' moments several times too large. Its competing phases and elements may have used any of our builds. Put on one zero, their energies agreed within 0.13 meV per atom in nine of ten, but about one magnetic run in fifty ended in another state."}, "notes": ["The moments are spins alone, and a site's is that within a sphere whose radius is about 0.4 of its atom's shortest bond.", "r²SCAN can give a metal moments that are too large, or that the real one lacks, and can choose the wrong order."], "caution": "Some of these results are doubtful; see the notes after them.", "structure": {"cell": {"a": 3.257, "c": 7.532}, "sites": [["Sc", "1a", 0, 0, 0], ["Mg", "1b", 0.5, 0.5, 0.2939], ["Zr", "1a", 0, 0, 0.5819], ["Ru", "1b", 0.5, 0.5, 0.7922]], "relaxed_in": "r²SCAN", "starting_structure": "a calculated one from the Alexandria database"}, "values": {"magnetic_order": "antiferromagnetic", "kind_of_order_is_decided_in_this_method": false, "net_moment_μB_per_formula_unit": 0.0, "site_moments_μB": {"Mg": [0.09, -0.09], "Zr": [0.29, -0.29], "Ru": [0.04, -0.04]}, "list_of_orders": [{"order": "the ground state's order (spins opposed in all of the Zr–Zr pairs at 7.53 Å)", "energy_meV_per_magnetic_atom": -2.8}, {"order": "parallel spins", "energy_meV_per_magnetic_atom": 0}, {"order": "no moments", "energy_meV_per_magnetic_atom": 25}]}, "ground_state": {"method": "r²SCAN", "program": "dft", "energy_above_hull_meV_per_atom": 58}, "notes_on_the_results": {"notes": ["By their coarse meshes of k-points, the list's energies can be several meV off.", "The magnetic order is undecided, since the lowest states are too close to rank with confidence. One of them has a net moment of 0.8 μB per formula unit, and the values are for another. Spins are parallel out to 7.28 Å, and opposed in all of the Zr–Zr pairs at 7.53 Å and in all at 8.21 Å. The spins form alternating (001) layers, 7.5 Å apart.", "This is the lowest state found from seven collinear starts. The list's distances and energies, per Zr, are from rougher runs with fewer k-points, on the structure relaxed from parallel spins. With the full k-points, and relaxed only where that promised a gain, this state lies 1.8 meV per Zr below parallel spins. Relaxing this order promised next to no gain, so its structure is the one to which the parallel start relaxed."]}}